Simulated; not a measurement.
{"formula": "Rb2AgPuBr6", "space_group": "P2_1/c", "property": "electric field gradients and quadrupole couplings", "method": {"name": "r²SCAN+U (U = 1 eV on Pu)", "program": "dft", "known_error": "In our tests on 74 crystals, none a known magnet or with a U, 83 quadrupole couplings lay typically 10% from the measured ones, but small ones can be far off, and in four salts with nearly degenerate d orbitals Fe's Mössbauer splittings were mostly 1.6 to 3 times too large."}, "notes": ["The gradients are for atoms at rest. Vzz is the tensor's principal value of largest size. A coupling is the size of eQVzz/h, for the isotope's tabulated quadrupole moment Q (Stone, IAEA, INDC(NDS)-0833, 2021). A site's number counts its element's sites in the structure's order.", "Spin–orbit coupling is left out, which can move the gradients at and beside Pu. In our tests it moved some heavy elements' by next to nothing, and Bi's in Bi₂Se₃ by over half.", "The gradients are those of the magnetic state, whose order, uneven filling of the orbitals or slight distortion can give a site a gradient or an asymmetry that the structure's symmetry forbids. Where it makes a site's atoms differ, the largest is given. An NQR line leaves out the hyperfine field of that order, which would split it.", "The remaining notes are on the crystal's structure and ground state.", "r²SCAN+U can choose the wrong magnetic order, or give one to a crystal that really has none."], "caution": "The crystal's structure or ground state is in some doubt; see the notes after the results.", "values": {"sites": {"Rb": {"Vzz_1e21_V_per_m2": -1.08, "asymmetry": 0.76, "isotope": "87Rb", "quadrupole_coupling_size_MHz": 3.49, "highest_NQR_line_MHz": 1.9}, "Ag": {"Vzz_1e21_V_per_m2": -1.67, "asymmetry": 0.53}, "Pu": {"Vzz_1e21_V_per_m2": null}, "Br1": {"Vzz_1e21_V_per_m2": 12.2, "asymmetry": 0.08, "Vzz_axis": "at 16° to its shortest bond (to Pu)", "isotope": "79Br", "quadrupole_coupling_size_MHz": 91.3, "highest_NQR_line_MHz": 45.7}, "Br2": {"Vzz_1e21_V_per_m2": 12.9, "asymmetry": 0.09, "Vzz_axis": "towards a neighbouring Pu", "isotope": "79Br", "quadrupole_coupling_size_MHz": 96.2, "highest_NQR_line_MHz": 48.2}, "Br3": {"Vzz_1e21_V_per_m2": 11.8, "asymmetry": 0.23, "Vzz_axis": "towards a neighbouring Ag", "isotope": "79Br", "quadrupole_coupling_size_MHz": 88.3, "highest_NQR_line_MHz": 44.5}}}, "structure": {"cell": {"a": 7.732, "b": 8.104, "c": 13.518, "beta": 124.3}, "sites": [["Rb", "4e", 0.2262, 0.0695, 0.749], ["Ag", "2a", 0, 0, 0], ["Pu", "2d", 0.5, 0, 0.5], ["Br", "4e", 0.1565, 0.1989, 0.458], ["Br", "4e", 0.2651, 0.703, 0.4609], ["Br", "4e", 0.3273, 0.0124, 0.247]], "relaxed_in": "r²SCAN+U (U = 1 eV on Pu)", "starting_structure": "a calculated one from the Alexandria database"}, "ground_state": {"method": "r²SCAN+U", "program": "dft", "energy_above_hull_meV_per_atom": 17, "magnetic_order": "ferromagnetic", "kind_of_order_is_decided_in_this_method": false}, "notes_on_the_results": {"notes": ["In 10²¹ V/m², Vzz comes out as +5.29 (asymmetry 0.61) at Pu. That isn't given as a value, since the f shell may be partly filled, and this calculation can't be relied on for which of its orbitals are filled.", "By Löwdin's projections, Br1's p orbital along the axis of Vzz holds 1.76 electrons, and the two across it 1.88 each on average; Br2's p orbital along the axis of Vzz holds 1.76 electrons, and the two across it 1.88 each on average; Br3's p orbital along the axis of Vzz holds 1.77 electrons, and the two across it 1.87 each on average. These counts move charge from anions to cations, so they compare only between sites with like neighbours, and to about 0.03 electron. In our tests an imbalance of under 0.2 electron followed the gradient poorly.", "The remaining notes are on the crystal's structure and ground state.", "The ground state's moments on plutonium are the spins alone, without the orbital moments that spin–orbit coupling brings. The real moments on plutonium, and their order, may be quite different, or they may vanish.", "The magnetic order is undecided, since the lowest states are too close to rank with confidence. The spins lie 7.7 Å or more apart and hardly couple, so they would be paramagnetic at all but the lowest temperatures.", "The gap depends on the order: in r²SCAN+U and on the same k-points, another state, with opposed spins and no net moment, has a gap that is 0.09 eV wider.", "The electrons with a U may settle in several states, and this is the lowest that a search found in this cell."]}, "run_times": {"this_property": ["r²SCAN+U single point with electric field gradients (20 atoms, 64 k-points, spin-polarised): 53 s on 16 vCPUs (AMD EPYC).", "r²SCAN+U single point (20 atoms, 64 k-points, spin-polarised): 3.1 min on 16 vCPUs (Intel Xeon).", "Together these used 63 vCPU-minutes."]}}